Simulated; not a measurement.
{"formula": "K2U3WO12", "space_group": "P-1", "property": "magnetic ground state among collinear orders", "method": {"name": "r²SCAN+U (U = 1 eV on uranium and 3 eV on W)", "program": "dft", "known_error": "On oxides and halides of Ce and uranium we have tested it on only two measured magnets, which are too few to give its error."}, "notes": ["The moments are spins alone, and a site's is that within a sphere whose radius is about 0.4 of its atom's shortest bond.", "A label such as U1 counts that element's sites, in the structure's order.", "The values with spin–orbit coupling rest on a further run, with no atom moved and the spins started along c. All the others leave it out. A small change in an actinide's spin doesn't show that the coupling matters little.", "The moments on uranium are the spins alone, without the orbital moment, which opposes the spin and is usually as large or larger. The real moments on uranium, and their order, may be quite different, or they may vanish.", "In our tests on UO₂, CeO₂ and CeF₃, the gap in r²SCAN+U was about 1 to 3 eV too narrow (against the measured gaps in Chen and Kaltsoyannis, J. Phys. Chem. C 126, 11426, 2022; Lukens et al., Chemical Science, 2023; and Itoh et al., Journal of Luminescence, 2009).", "With spin–orbit coupling a gap in r²SCAN+U is usually too narrow, so it needn't be nearer the real one than the gap without.", "With a U, an order of the d orbitals can distort a crystal far more than it really does."], "caution": "Some of these results are doubtful; see the notes after them.", "structure": {"cell": {"a": 7.705, "b": 7.716, "c": 7.73, "alpha": 61.49, "beta": 62.03, "gamma": 61.12}, "sites": [["K", "2i", 0.1853, 0.4663, 0.6899], ["U", "1a", 0, 0, 0], ["U", "1e", 0.5, 0.5, 0], ["U", "1f", 0.5, 0, 0.5], ["W", "1d", 0.5, 0, 0], ["O", "2i", 0.176, 0.6791, 0.0636], ["O", "2i", 0.1961, 0.0765, 0.6731], ["O", "2i", 0.2111, 0.0641, 0.0499], ["O", "2i", 0.4426, 0.2907, 0.9401], ["O", "2i", 0.4453, 0.3138, 0.3263], ["O", "2i", 0.4487, 0.9411, 0.286]], "relaxed_in": "r²SCAN+U (U = 1 eV on uranium and 3 eV on W)", "starting_structure": "a calculated one from the Alexandria database"}, "values": {"magnetic_order": "ferrimagnetic", "kind_of_order_is_decided_in_this_method": true, "net_moment_μB_per_formula_unit": 0.0, "site_moments_μB": {"U1": 0.9, "U2": -0.91}, "with_spin_orbit": {"sizes_of_spin_moments_μB": {"U": {"from": 0.0, "to": 0.84}}}, "without_it_on_the_same_k_points": {"sizes_of_spin_moments_μB": {"U": {"from": 0.0, "to": 0.91}}}, "list_of_orders": [{"order": "spins opposed in all of the U1–U2 pairs at 3.92 Å, none at 6.64 Å and all at 6.89 Å", "energy_meV_per_magnetic_atom": -0.3}, {"order": "spins opposed in all of the U1–U2 pairs at 3.92 Å, none at 6.64 Å and none at 6.89 Å", "energy_meV_per_magnetic_atom": -0.2}, {"order": "the ground state's order (spins opposed in all of the U1–U2 pairs at 3.92 Å, all at 6.64 Å and all at 6.89 Å)", "energy_meV_per_magnetic_atom": 0}, {"order": "spins opposed in all of the U1–U2 pairs at 3.92 Å, all at 6.64 Å and none at 6.89 Å", "energy_meV_per_magnetic_atom": 0.1}]}, "ground_state": {"method": "r²SCAN+U", "program": "dft", "energy_above_hull_meV_per_atom": 77}, "notes_on_the_results": {"notes": ["By their coarse meshes of k-points, the list's energies can be several meV off.", "The crystal's relaxation moved far from the starting structure.", "The crystal's relaxation began in space group R-3m with 18 atoms in the primitive cell, and didn't keep that symmetry.", "Its opposed U moments are equal, as in an antiferromagnet, and it counts as ferrimagnetic only because no symmetry relates their sites. Spins are opposed in all of the U1–U2 pairs at 3.92 Å.", "No state is clearly lower than this one, of those found from ten collinear starts. The list's distances and energies, per magnetic atom, are from rougher runs with fewer k-points, on the structure relaxed from parallel spins. With the two compared states relaxed and with the full k-points, the lowest of them lies 0.3 meV per magnetic atom below this state, which is too little to count. Some spins of a parallel start turned over by themselves, so there is no relaxed parallel state to compare with. The list leaves out further states, from +1.8 up. The atoms that count as magnetic here are 2/3 of the U.", "The electrons with a U may settle in several states, and this is the lowest that a search found in this cell. The orbitals with a U have less symmetry than the starting structure, and the atoms were free to follow."]}}